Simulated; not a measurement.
{"formula": "Li3BiMg2O6", "space_group": "C2/m", "property": "relaxed structure and formation energy", "method": {"name": "r²SCAN", "program": "dft", "known_error": "On oxides and halides in our tests, it missed measured formation enthalpies by 0.07 eV per atom and volumes by 1% on average. Its competing phases and elements may have used any of our builds. Put on one zero, their energies agreed within 0.13 meV per atom in nine of ten, but about one magnetic run in fifty ended in another state."}, "notes": ["A learned potential took the relaxation's first steps, and DFT finished it. No distortion of lower symmetry was looked for, except any that an order of spins or orbitals brings, so the crystal may be unstable against one.", "The values with spin–orbit coupling rest on a further run, with no atom moved. All the others leave it out. In our tests on four compounds of Pb, formation energies lay 0.12 eV per atom below measured enthalpies on average without the coupling, and 0.03 below with it.", "The hull is built from a list of measured and predicted phases of these elements, in the same method. Most of those were relaxed by a learned potential and then loosely by DFT, which in a few left the potential's cell as it was.", "Without spin–orbit coupling, which lowers free atoms of Tl, Pb, Bi and Po, the cohesive energy is too high.", "A label such as Li1 counts that element's sites, in the structure's order.", "The formation energy is relative to bcc Li, rhombohedral Bi, hcp Mg and O₂ molecules.", "Our list of phases has no other structure of this formula, so none was compared.", "The gap in r²SCAN is typically 20 to 30% too narrow, by our tests."], "structure": {"cell": {"a": 5.286, "b": 9.17, "c": 5.218, "beta": 109.47}, "sites": [["Li", "2a", 0, 0, 0], ["Li", "4g", 0, 0.3242, 0], ["Bi", "2d", 0, 0.5, 0.5], ["Mg", "4h", 0, 0.1664, 0.5], ["O", "4i", 0.2444, 0, 0.7321], ["O", "8j", 0.2433, 0.3336, 0.7347]], "relaxed_in": "r²SCAN", "before_relaxation": {"source": "a calculated one from the Open Quantum Materials Database", "space_group": "C2/m", "cell": {"a": 5.292, "b": 9.176, "c": 5.213, "beta": 109.56}, "sites": [["Li", "2a", 0, 0, 0], ["Li", "4g", 0, 0.3258, 0], ["Bi", "2d", 0, 0.5, 0.5], ["Mg", "4h", 0, 0.1664, 0.5], ["O", "4i", 0.243, 0, 0.7349], ["O", "8j", 0.2455, 0.3324, 0.7366]]}}, "values": {"formation_energy_eV_per_atom": -2.112, "energy_above_hull_meV_per_atom": 0, "cohesive_energy_eV_per_atom": 4.4, "band_gap_eV": 2.78, "gap_is_direct": false, "least_direct_gap_eV": 2.9, "density_g_per_cm3": 5.21, "volume_Å3_per_atom": 9.94, "magnetic_order": "none", "formation_energy_with_spin_orbit_eV_per_atom": -2.074, "band_gap_with_spin_orbit_eV": 2.81, "least_direct_gap_with_spin_orbit_eV": 2.92, "dimensions_of_bonding": 3, "is_polar": false, "nearest_neighbours_Å": {"Bi–O": 2.09, "Mg–O": 2.1, "Li–O": 2.14}, "neighbours": {"Li1": "6 O at 2.20 Å [LiO₆ octahedron]", "Li2": "6 O (2 at 2.14, 2 at 2.18 and 2 at 2.26 Å) [LiO₆ octahedron, angles 86 to 95°]", "Bi": "6 O (2 at 2.09 and 4 at 2.11 Å) [BiO₆ octahedron]", "Mg": "6 O (2 at 2.10 and 4 at 2.11 Å) [MgO₆ octahedron, angles 87 to 93°]", "O1": "1 Bi at 2.09 Å, 2 Mg at 2.10 Å and 3 Li (1 at 2.20 and 2 at 2.26 Å)", "O2": "1 Bi at 2.11 Å, 2 Mg at 2.11 Å and 3 Li (1 at 2.14, 1 at 2.18 and 1 at 2.20 Å)"}, "shortest_distances_of_other_pairs_Å": {"Li–Li": 2.97, "Li–Mg": 2.98, "Li–Bi": 3.03, "Bi–Mg": 3.05, "Mg–Mg": 3.05}, "lowest_mixture_of_other_formulas": [{"formula": "Li3BiO4", "space_group": "P4_2/mnm", "share_of_atoms": 0.667, "formation_energy_eV_per_atom": -1.675, "structure_is_from": "the Materials Project"}, {"formula": "MgO", "space_group": "Fm-3m", "share_of_atoms": 0.333, "formation_energy_eV_per_atom": -2.973, "structure_is_from": "the Materials Project"}], "energy_above_that_mixture_meV_per_atom": -4}, "notes_on_the_results": {"notes": ["Through its 6 O, each Li shares edges with 6 Li, 2 Bi and 4 Mg, and corners with 2 Bi and 4 Mg. Through its 6 O, Bi shares edges with 6 Li and 6 Mg, and corners with 6 Li. Through its 6 O, Mg shares edges with 6 Li, 3 Bi and 3 Mg, and corners with 6 Li.", "The relaxed crystal is itself among the listed phases, one from OQMD.", "No moments survive from a start with parallel spins.", "The band gap is indirect, from the zone-boundary point k = (0, 1, 0) to Γ. The least direct gap lies at Γ. Here k is in the reciprocal axes of the conventional cell."]}, "run_times": {"relaxation_and_ground_state": ["The learned potential PET-MAD, first guess at the structure, which DFT may not use (12 atoms): 13 s on 4 vCPUs (Intel Xeon).", "r²SCAN single point, 3 runs (12 atoms): from 9 s (60 k-points) to 19 s (288 k-points) on 4 vCPUs (Intel Xeon), summing to 47 s.", "r²SCAN relaxation (12 atoms, 100 k-points, 6 steps): 8 s on 16 vCPUs (Intel Xeon).", "r²SCAN single point with band energies (12 atoms, 100 k-points, bands at 150 k-points): 8 s on 16 vCPUs (Intel Xeon).", "r²SCAN single point with band energies (12 atoms, 100 k-points, bands at 10 k-points): 11 s on 4 vCPUs (Intel Xeon).", "r²SCAN+SOC single point with band energies (12 atoms, 60 k-points, bands at 12 k-points): 8 s on 16 vCPUs (Intel Xeon).", "Together these used 11 vCPU-minutes."]}}